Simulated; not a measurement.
{"formula": "La2NCl", "space_group": "R-3m", "property": "optical response and colour of a metal", "method": {"name": "r²SCAN", "program": "dft", "known_error": "In our tests on 21 metals, its reflectance near 633 nm missed the measured one by 4 percentage points in the median, but by 19 to 28 in copper, TiN and AuAl₂, and in an earlier test by 38 in VN."}, "notes": ["The spectrum is that of independent particles, without local fields or spin–orbit coupling. The free electrons' damping isn't calculated, but taken as 0.1 eV. The transitions between bands are smeared by 0.1 eV, and their lifetimes, which would smooth peaks and dips, are left out.", "A reflectance is a flat surface's at normal incidence, and the colour is that of its mirror reflection in daylight. They and ε are means over polarisations. The film is free-standing and has that mean ε, and the sunlight is AM1.5G. The sphere is far smaller than the wavelength, and a value for a range is a mean over photon energy. The dip is the lowest clear local minimum from 390 to 750 nm, and its place is only rough.", "r²SCAN misplaces the f levels of La, so the transitions from or to them are unreliable.", "The lowest plasmon is taken as the first energy at which ε₁ rises through zero with an ε₂ under 2, or under 5 if that zero is sharp. The strongest peak of energy loss can lie far higher."], "values": {"unscreened_plasma_energy_of_free_electrons_eV": 2.57, "least_unscreened_plasma_energy_over_polarisations_eV": 0.87, "polarisation_of_plasmon_and_onset": "across c", "lowest_plasmon_eV": 2.59, "interband_onset_eV": null, "width_of_clear_window_above_plasmon_eV": 0.0, "reflectance_percent": {"450 nm": 10, "550 nm": 47, "633 nm": 63, "650 nm": 64}, "permittivity_at_633_nm": {"ε1": -5.2, "ε2": 5.2}, "dip_in_reflectance": {"wavelength_nm": 430, "reflectance_percent": 9}, "interband_ε2": {"0.5 eV": 29, "0.75 eV": 24, "1 eV": 30, "1.25 eV": 25, "1.5 eV": 15, "2 eV": 4.7, "3 eV": 1.7, "5 eV": 6.5}, "plasmonic_quality_−ε1/ε2_at_633_nm": 1.0, "colour_CIELAB": {"L*": 74, "a*": 3, "b*": 53, "C*": 53}, "sunlight_absorbed_by_an_opaque_piece_percent": 47, "daylight_through_a_10_nm_film_percent": 69, "width_of_hyperbolic_range_eV": 0.0, "absorption_of_a_small_sphere_in_water_um2_per_um3": {"400 to 700 nm": 37, "700 to 1350 nm": 6.5}, "mean_interband_ε2_from_800_to_2500_nm": 24}, "structure": {"cell": {"a": 3.772, "c": 21.442}, "sites": [["La", "6c", 0, 0, 0.2701], ["N", "3a", 0, 0, 0], ["Cl", "3b", 0, 0, 0.5]], "relaxed_in": "r²SCAN", "starting_structure": "a calculated one, made by putting other elements into a structure from the Materials Project or the Crystallography Open Database and relaxing it with the learned potential PET-OMat"}, "ground_state": {"method": "r²SCAN", "program": "dft", "energy_above_hull_meV_per_atom": 0, "magnetic_order": "none"}, "notes_on_the_results": {"notes": ["The free electrons' plasma energy is 2.57 eV (3.1 across c and 0.9 along c). The plasmon is given for light polarised across c, where the crystal conducts best. That polarisation's ε₁ first rises through zero at 0.80 eV, but with an ε₂ of 35 that is too damped to count as a plasmon. The lowest zero that is sharp, or has little loss, is the plasmon at 2.59 eV. By axis, the lowest plasmons are: 2.59 eV (a zero at 0.80 eV is too damped) across c and none under 8 eV (a zero at 0.11 eV is too damped) along c.", "Up to 8 eV, the mean ε₂ of the transitions between bands has a local peak of 7.7 at 5.2 eV. For light polarised across c, the ε₂ of the transitions between bands is already over 1 at 0.3 eV, the lowest energy that is looked at, so no onset is given. It is over 1 at the plasmon, so no clear window, in which it would stay under 1, opens there.", "At 633 nm, by axis, ε is −5.6 + 3.9i across c and −4.4 + 7.7i along c. Depending on the polarisation, it reflects 67% across c and 54% along c, a contrast of 13 points.", "Between 0.5 and 5 eV, a small sphere of it in water absorbs with its most prominent peak at 2.23 eV, where its cross-section for each volume is 69 μm² per μm³ and ε is −2.6 + 2.7i for the polarisation that absorbs most. The sphere's plasmon needs ε₁ near −3.5 and a small ε₂.", "From 0.85 eV to 1.41 eV, ε₁ is negative for one polarisation and positive for another, and that is the widest of several such stretches. But to count as hyperbolic it has to be larger in size than ε₂ in both, and no such range is 0.05 eV wide. Within that stretch it comes nearest at 1.21 eV, where ε is −18 + 24i across c and 21 + 28i along c."]}, "run_times": {"this_property": ["r²SCAN single point with independent-particle optics (4 atoms, 722 k-points, 361-point k-mesh for the optics, 68 bands, k·p interpolation between the k-points): 35 s on 4 vCPUs (Intel Xeon)."]}}